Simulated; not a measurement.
{"formula": "TiP3O9", "space_group": "Cc", "property": "relaxed structure and formation energy", "method": {"name": "r²SCAN+U (U = 1.4 eV on Ti)", "program": "dft", "known_error": "On oxides and halides with a U in our tests, it missed measured formation enthalpies by 0.03 eV per atom and volumes by 1% on average. Its competing phases and elements may have used any of our builds. Put on one zero, their energies agreed within 0.13 meV per atom in nine of ten, but about one magnetic run in fifty ended in another state."}, "notes": ["The hull is built from a list of measured and predicted phases of these elements, in the same method. Most of those were relaxed by a learned potential and then loosely by DFT, which in a few left the potential's cell as it was.", "The energies of the metals with a U, and of O₂, F₂ and Cl₂, each have a shift that is fitted to measured formation enthalpies.", "A label such as P1 counts that element's sites, in the structure's order.", "A crystal with this formula and space group has been made, but this one began from another, predicted structure, and needn't have the same arrangement of atoms.", "The formation energy is relative to Ti's fitted energy, black P (measured enthalpies usually start from red P or else from white P, which lies higher) and O₂'s fitted energy.", "In our tests on six oxides and oxyhalides of Ti or V with one d electron, the gap in r²SCAN with a U was 0.1 to 0.7 eV too narrow in three, but about 0.8 too wide in the three whose measured gaps are only 0.1 to 0.2 eV.", "r²SCAN+U can choose the wrong magnetic order, or give one to a crystal that really has none.", "A U can give moments to a compound with one d electron that really has none, as it does the metal SrVO₃, and VO₂, whose ions really pair."], "caution": "Some of these results are doubtful; see the notes after them.", "structure": {"cell": {"a": 13.403, "b": 6.56, "c": 9.592, "beta": 127.44}, "sites": [["Ti", "4a", 0, 0.2395, 0], ["P", "4a", 0.1411, 0.1038, 0.826], ["P", "4a", 0.2439, 0.4395, 0.735], ["P", "4a", 0.359, 0.0892, 0.6751], ["O", "4a", 0.0336, 0.1264, 0.8322], ["O", "4a", 0.124, 0.0349, 0.1905], ["O", "4a", 0.152, 0.4147, 0.0965], ["O", "4a", 0.1751, 0.3248, 0.7992], ["O", "4a", 0.2674, 0.0548, 0.0138], ["O", "4a", 0.2686, 0.2749, 0.6381], ["O", "4a", 0.3633, 0.4745, 0.3926], ["O", "4a", 0.3978, 0.0189, 0.3379], ["O", "4a", 0.4598, 0.1638, 0.6661]], "relaxed_in": "r²SCAN+U (U = 1.4 eV on Ti)", "before_relaxation": {"source": "a calculated one from the Alexandria database", "space_group": "Cc", "cell": {"a": 13.579, "b": 6.609, "c": 9.723, "beta": 126.91}, "sites": [["Ti", "4a", 0, 0.2411, 0], ["P", "4a", 0.1411, 0.1023, 0.8268], ["P", "4a", 0.2442, 0.4413, 0.7372], ["P", "4a", 0.3583, 0.0914, 0.6727], ["O", "4a", 0.0367, 0.1312, 0.8383], ["O", "4a", 0.1186, 0.0328, 0.1869], ["O", "4a", 0.1478, 0.4204, 0.0988], ["O", "4a", 0.182, 0.3218, 0.8087], ["O", "4a", 0.2647, 0.0433, 0.0089], ["O", "4a", 0.2715, 0.2795, 0.6422], ["O", "4a", 0.3609, 0.4644, 0.3879], ["O", "4a", 0.3965, 0.0226, 0.3312], ["O", "4a", 0.4574, 0.1654, 0.6605]]}}, "values": {"formation_energy_eV_per_atom": -2.605, "energy_above_hull_meV_per_atom": 7, "band_gap_eV": 1.87, "gap_is_direct": false, "least_direct_gap_eV": 1.9, "density_g_per_cm3": 2.82, "volume_Å3_per_atom": 12.88, "magnetic_order": "ferromagnetic", "kind_of_order_is_decided_in_this_method": false, "net_moment_μB_per_formula_unit": 1.0, "dimensions_of_bonding": 3, "is_polar": true, "nearest_neighbours_Å": {"P–O": 1.49, "Ti–O": 2.01}, "neighbours": {"Ti": "6 O at 2.01 to 2.07 Å [TiO₆ octahedron, angles 85 to 100°]", "P1, P2 and P3": "4 O at 1.49 to 1.60 Å", "O1, O2, O3, O7, O8 and O9": "1 P at 1.49 Å and 1 Ti at 2.01 to 2.07 Å (P–O–Ti 138 to 149°)", "O4, O5 and O6": "2 P at 1.58 to 1.60 Å (142 to 154° apart)"}, "lowest_mixture_of_other_formulas": [{"formula": "TiP2O7", "space_group": "P2_1/c", "share_of_atoms": 0.769, "formation_energy_eV_per_atom": -2.761, "structure_is_by_analogy": true}, {"formula": "P2O5", "space_group": "Pnma", "share_of_atoms": 0.215, "formation_energy_eV_per_atom": -2.224, "structure_is_from": "the Materials Project"}, {"formula": "P", "share_of_atoms": 0.015}], "energy_above_that_mixture_meV_per_atom": -2}, "notes_on_the_results": {"notes": ["DFT reaches this structure both by itself and after a learned potential has taken the relaxation's first steps. No distortion of lower symmetry was looked for, except any that an order of spins or orbitals brings, so the crystal may be unstable against one.", "Another state ties with parallel spins, which are shown by convention.", "The lowest orders that were compared lie within 1 meV per magnetic atom of each other, so in this method the crystal would order only below about 10 K, if at all, unless other pairs of spins couple more strongly.", "Through its 6 O, Ti shares corners with 6 P. Through its 4 O, each P shares corners with 2 Ti and 2 P (P–O–P 142 to 154°).", "The crystal lies 7 meV per atom above another structure of this formula, a measured one (COD 2010155) in space group Cc too but with its atoms arranged differently. That structure has a formation energy of −2.613 eV per atom and 12.7 Å³ per atom, and is listed with 78 atoms in its primitive cell. On its own mesh of k-points, that structure's gap is 1.9 eV in r²SCAN+U (a full calculation may find another magnetic order, and a gap that differs by about 1 eV).", "The magnetic order is undecided, since the lowest states are too close to rank with confidence.", "The gap depends on the order: in r²SCAN+U and on the same k-points, another state, with opposed spins and no net moment, has a gap that is 0.12 eV wider.", "Occupations of the d shells' natural orbitals, out of 1 for each spin, with U = 1.4 eV on Ti: Ti, majority 0.98, 0.20, 0.18, 0.09 × 2 and minority 0.19, 0.18, 0.08 × 2, 0.06.", "The electrons with a U may settle in several states, and this is the lowest that a search found in this cell.", "The band gap is indirect, from the zone-boundary point k = (1, 0, 0) to a point near k = (0, 0.15, 0). Both edges of the gap belong to the majority spin. The least direct gap within one spin lies at a point near k = (0, 0.15, 0). Here k is in the reciprocal axes of the conventional cell."]}, "run_times": {"relaxation_and_ground_state": ["The learned potential PET-MAD, first guess at the structure, which DFT may not use (26 atoms): 19 s on 4 vCPUs (AMD EPYC).", "r²SCAN+U single point, 20 runs (spin-polarised): from 12 s (26 atoms, 36 k-points, light settings) to 1.7 min (52 atoms, 72 k-points) on 16 vCPUs (AMD EPYC), summing to 9.6 min.", "r²SCAN+U single point, 3 runs (26 atoms, light settings): from 17 s (36 k-points) to 28 s (18 k-points, spin-polarised) on 4 vCPUs (AMD EPYC), summing to 69 s.", "r²SCAN+U search for the lowest filling of the orbitals, 3 runs (26 atoms, 12 k-points, spin-polarised, light settings): 47 s to 7.2 min each on 4 vCPUs (AMD EPYC), summing to 12 min.", "r²SCAN+U relaxation, 2 runs (26 atoms, spin-polarised): 30 s (18 k-points, 7 steps) and 46 s (36 k-points, 9 steps) on 16 vCPUs (AMD EPYC).", "r²SCAN+U single point with band energies, 2 runs (26 atoms, 144 k-points, spin-polarised): 31 s (bands at 15 k-points) and 61 s (bands at 85 k-points) on 16 vCPUs (AMD EPYC).", "Together these used 4.2 vCPU-hours."]}}